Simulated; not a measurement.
{"formula": "Rb2NaInSb2", "space_group": "Ibam", "property": "effective masses", "method": {"name": "r²SCAN+rVV10 without spin–orbit coupling or phonons, as the bare bands' conductivity masses, averaged over each edge's carriers at 300 K", "program": "The DFT code and BoltzTraP2 26.3.1", "known_error": "In our tests against HSE06 with spin–orbit coupling, r²SCAN's mean masses were 8% off for the electrons of 12 semiconductors and 13% off for the holes of nine, which were mostly too light."}, "notes": ["A carrier's mass is the harmonic mean over directions.", "The distance to the next band is the least at one k-point, among the states within 0.1 eV of the edge.", "Spin–orbit coupling on its heavy atoms can change the masses markedly.", "Coordinates of k are in the reciprocal axes of the conventional cell.", "The remaining notes are on the crystal's structure and ground state.", "Without spin–orbit coupling, a narrow gap in r²SCAN+rVV10 of a compound of Sb, Te, Hg or Tl can be too wide as well as too narrow.", "With spin–orbit coupling a gap in r²SCAN+rVV10 is usually too narrow, so it needn't be nearer the real one than the gap without."], "values": {"electron_mass_mₑ": 1.1, "electron_masses_by_direction_mₑ": {"along a": 0.63, "along c": 1.5, "along b": 1.8}, "electron_density_of_states_mass_mₑ": 1.9, "effective_density_of_conduction_states_at_300_K_per_cm3": 6.5e+19, "conduction_bottom_at": "near k = (0, 1, 0.17)", "distance_to_the_next_conduction_band_eV": 0.13, "hole_mass_mₑ": 0.92, "hole_masses_by_direction_mₑ": {"along a": 0.44, "along c": 1.1, "along b": 18}, "hole_density_of_states_mass_mₑ": 1.7, "effective_density_of_valence_states_at_300_K_per_cm3": 5.4e+19, "valence_top_at": "zone-boundary point k = (0, 1, 0)", "distance_to_the_next_valence_band_eV": 0.08}, "structure": {"cell": {"a": 7.223, "b": 16.509, "c": 7.247}, "sites": [["Rb", "8j", 0.2365, 0.171, 0], ["Na", "4a", 0, 0, 0.25], ["In", "4b", 0.5, 0, 0.25], ["Sb", "8j", 0.2201, 0.4003, 0]], "relaxed_in": "r²SCAN+rVV10", "starting_structure": "a calculated one, made by putting other elements into a structure from the Materials Project or the Crystallography Open Database and relaxing it with the learned potential PET-OMat"}, "ground_state": {"method": "r²SCAN+rVV10", "program": "dft", "energy_above_hull_meV_per_atom": 0, "magnetic_order": "none"}, "run_times": {"this_property": ["r²SCAN+rVV10 single point with band energies, 6 runs (12 atoms, 32 k-points): from 10 s (bands at 30 k-points) to 36 s (bands at 320 k-points) on 16 vCPUs (Intel Xeon), summing to 2.4 min.", "r²SCAN+rVV10 single point with band energies (12 atoms, 32 k-points, bands at 1 k-point): 12 s on 4 vCPUs (Intel Xeon).", "BoltzTraP2, band interpolation and Boltzmann transport (12 atoms, 5 bands, 679 irreducible k-points): 10 s on 4 vCPUs (Intel Xeon).", "Together these used 40 vCPU-minutes."]}}